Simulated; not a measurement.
{"formula": "InSn2Bi", "space_group": "P4/mmm", "property": "plasma frequency and Fermi velocity", "method": {"name": "r²SCAN+rVV10", "program": "The DFT code and BoltzTraP2 26.3.1", "known_error": "In our tests on 28 metals, its plasma frequencies missed the measured ones by 13% in the median and were mostly too high, most of all in the magnets Fe and FeSn, at 1.7 and 2.6 times the measured."}, "notes": ["BoltzTraP2 interpolated the bands from 2890 irreducible k-points. The sums over the Fermi surface are at 300 K, without spin–orbit coupling. The plasma frequency is Drude's, unscreened. All electrons are taken to have one mean free path λ, which isn't calculated. Correlations that make electrons heavier are left out."], "structure": {"cell": {"a": 4.039, "c": 6.791}, "sites": [["In", "1a", 0, 0, 0], ["Sn", "2h", 0.5, 0.5, 0.2417], ["Bi", "1b", 0, 0, 0.5]], "relaxed_in": "r²SCAN+rVV10", "starting_structure": "a calculated one from the Alexandria database"}, "values": {"plasma_frequency_eV": 9.39, "rms_fermi_velocity_1e5_m_per_s": 13.2, "resistivity_times_mean_free_path_1e-16_ohm_m2": 7.65, "lowest_plasma_frequency_eV": 9.35, "highest_plasma_frequency_eV": 9.47, "resistivity_times_mean_free_path_along_best_axis_1e-16_ohm_m2": 7.65, "resistivity_times_mean_free_path_along_worst_axis_1e-16_ohm_m2": 7.65}, "ground_state": {"method": "r²SCAN+rVV10", "program": "dft", "energy_above_hull_meV_per_atom": 161, "magnetic_order": "none"}, "notes_on_the_results": {"notes": ["The plasma frequency is 9.35 eV in the ab plane and 9.47 along c, with a root mean square of 9.39. On their own k-mesh, these sums have 0.53 states per eV and atom at the Fermi level."]}, "run_times": {"this_property": ["r²SCAN+rVV10 single point with band energies, 6 runs (4 atoms, 384 k-points): from 7 s (bands at 180 k-points) to 19 s (bands at 320 k-points) on 4 vCPUs (AMD EPYC), summing to 85 s.", "r²SCAN+rVV10 single point with band energies, 3 runs (4 atoms, 384 k-points): from 6 s (bands at 440 k-points) to 22 s (bands at 2,890 k-points) on 16 vCPUs (AMD EPYC), summing to 36 s.", "BoltzTraP2, band interpolation and Boltzmann transport, 5 runs (4 atoms, 6 bands): from 11 s (440 irreducible k-points) to 88 s (2,890 irreducible k-points) on 4 vCPUs (AMD EPYC), summing to 2.4 min.", "Together these used 25 vCPU-minutes."]}}